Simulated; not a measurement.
{"molecule": "SiI(OMe)", "what": "The cross section and rate for the ionisation of iodo(methoxo)silicon by electrons, with its polarisability, in the gas", "formula": "CH3IOSi", "ligands": {"OMe": "methoxo"}, "about": "Each species is calculated as one molecule in vacuum, in its lowest form found. Molecules are chosen to fill series, and some have never been made.", "series": ["The ions of Si(OMe)X, in the gas", "The ions of SiIX, in the gas", "The ions of SiI₂₋ₙ(OMe)ₙ, in the gas", "The ions of SiI(OMe)ₙ, in the gas"], "method": {"structure": "The lowest form found of the neutral, a singlet, from starts that the learned potential OrbMol-v2 proposed. It was relaxed in ωB97X-D3(BJ), in PySCF.", "cross_section": "The binary-encounter-Bethe (BEB) model of Kim and Rudd (Phys. Rev. A 50, 3954), a formula with no fitted constant, on the binding and kinetic energies of Hartree–Fock orbitals from PySCF 2.15.1. Those are in def2-TZVP. The level with the largest share (94%) of the orbital that ωB97X-D3(BJ)'s ion lacks is moved to ωB97M-V's vertical ionisation energy, as is any that lies above that, and the others keep Hartree–Fock's energies, which are often too deep. The rates depend strongly on those levels, so they're rougher than the peak. It's the total over all the ions that a collision gives, but leaves out excitation followed by autoionisation. Orbitals of like energies are listed together. Atoms beyond Ne have that basis uncontracted, and SBKJC core potentials, after Huo and Kim (Chem. Phys. Lett. 319, 576). Ionisation from those cores is left out.", "on_G₀W₀'s_levels": "The same sum, on ωB97X-D3(BJ)'s orbitals in that basis, with their binding energies from PySCF's G₀W₀ (density-fitted, by analytic continuation), and with no level moved. Each estimates a band of the photoelectron spectrum, without spin–orbit coupling, though beyond about 20 eV a real band often breaks up into satellites. Levels that DFT puts deeper than 40 eV only keep DFT's energies, and are marked so. A level's make-up is Löwdin's, in the free atoms' orbitals.", "dipole_and_polarisability": "ωB97M-V without its VV10 term, in PySCF, with all electrons in x2c-TZVPPall and diffuse functions. The polarisability is the electronic part alone, from the dipole in small static fields."}, "checks_against_measurements": ["On 13 measured peak cross sections of main-group molecules (etchants, CO2 and halides of Si, Ga, Ge and Sn), BEB on Hartree–Fock's levels is off by a mean of 1.54 Å² (20.6%), and it misses the limits that were set beforehand (20% in values, 50% in their differences, and 85% of those with the right sign). Its mean signed error is -9.8%, and its largest is 3.71 Å². Its differences between related molecules are 38% off, and 10 of the 11 that are clearly not zero have the right sign. On those 13, BEB on G₀W₀'s levels is off by 22.7%, and misses the limits too. On 7 more (alcohols, oxides of nitrogen and C2H2), which are too few to judge, the two are off by 12.5% and 20.6%, or 16.1% and 19.5% with a rough value for SiMe4.", "The rates, and the cross sections away from the peak, aren't checked.", "On 240 measured photoelectron bands up to 20 eV, of 50 small closed-shell molecules with no metal (matched in order), G₀W₀ is off by a mean of 0.24 eV (1.6%) and at most 1.0 eV, which passes the limit of 3% that was set beforehand. On 58 measured first bands of closed shells, many with heavy atoms, G₀W₀ is off by a mean of 0.15 eV (1.3%) and at most 0.5 eV, which passes the limit of 3% that was set beforehand. Radicals' aren't checked.", "On 16 measured polarisabilities (of hydrides, halides, three metallocenes and OsO4), ωB97M-V is off by a mean of 0.31 Å³ (3.6%), which passes the limit of 6% that was set beforehand, as do its trends. It had no case like this one, so this counts as unchecked."], "vertical_ionisation_energy_eV": {"ωB97M-V": 9.01, "PBE0-D3(BJ)": 8.91, "r²SCAN-D4": 8.82, "B2GP-PLYP-D3(BJ)": 8.92, "CCSD(T)": 9.01}, "Hartree–Fock_orbitals_[binding_eV,kinetic_eV,electrons]": [[9.2, 15.5, 2, "moved to the ionisation energy"], [10.2, 13.7, 4], [13.1, 35.9, 2], [13.4, 46.1, 2], [14.7, 27.6, 2], [17.7, 37.6, 4], [19.5, 41.3, 2], [24.2, 10.6, 2], [26.1, 41.1, 2], [37.6, 69.8, 2], [307.3, 436.0, 2], [560.2, 794.4, 2]], "BEB_cross_section_Å²": {"10 eV": 0.25, "12 eV": 1.44, "15 eV": 3.33, "20 eV": 6.2, "30 eV": 9.86, "50 eV": 12.3, "70 eV": 12.5, "100 eV": 11.8, "200 eV": 8.94, "500 eV": 5.09, "1000 eV": 3.05}, "its_peak": {"eV": 63, "Å²": 12.6}, "BEB_rate_coefficient_for_Maxwellian_electrons_m³_per_s": {"kT = 2 eV": {"value": 6.5e-16, "with_the_methods'_highest_and_lowest_ionisation_energies": [6.5e-16, 6.9e-16]}, "kT = 3 eV": {"value": 4.4e-15, "with_the_methods'_highest_and_lowest_ionisation_energies": [4.4e-15, 4.6e-15]}, "kT = 5 eV": {"value": 2.4e-14, "with_the_methods'_highest_and_lowest_ionisation_energies": [2.4e-14, 2.5e-14]}, "kT = 10 eV": {"value": 1.1e-13, "with_the_methods'_highest_and_lowest_ionisation_energies": [1.1e-13, 1.1e-13]}}, "on_G₀W₀'s_levels": {"G₀W₀_levels_[binding_eV,kinetic_eV,electrons,make-up]": [[9.2, 16.7, 2, "44% I 5p, 25% Si 3p"], [9.9, 15.0, 4, "89% I 5p"], [12.2, 45.9, 4, "53% O 2p"], [13.7, 22.8, 2, "29% I 5p, 26% Si 3s"], [16.3, 35.8, 4, "42% C 2p, 32% O 2p"], [17.9, 40.5, 2, "41% O 2p, 21% C 2p"], [20.9, 12.1, 2, "81% I 5s"], [23.3, 41.3, 2, "35% C 2s, 25% H 1s"], [31.9, 70.0, 2, "67% O 2s"], [281.3, 435.6, 2, "99% C 1s", "DFT's"], [523.9, 793.8, 2, "100% O 1s", "DFT's"]], "BEB_cross_section_Å²": {"10 eV": 0.248, "12 eV": 1.53, "15 eV": 3.67, "20 eV": 6.83, "30 eV": 10.9, "50 eV": 13.5, "70 eV": 13.6, "100 eV": 12.8, "200 eV": 9.68, "500 eV": 5.49, "1000 eV": 3.28}, "its_peak": {"eV": 62, "Å²": 13.7}, "BEB_rate_coefficient_for_Maxwellian_electrons_m³_per_s": {"kT = 2 eV": 7e-16, "kT = 3 eV": 4.8e-15, "kT = 5 eV": 2.6e-14, "kT = 10 eV": 1.2e-13}, "agreement": "Its first level, at 9.15 eV, is 1% above ωB97M-V's vertical ionisation energy without its spin–orbit shift. Its peak is 9% above that on Hartree–Fock's levels, and its rate at kT = 3 eV is 9% above theirs."}, "in_ωB97M-V": {"dipole_moment_D": 2.04, "mean_polarisability_Å³": 12.5}, "atoms_in_ωB97X-D3(BJ)_Å": "Si 0.000 0.000 0.000; I -0.150 1.558 -1.952; C 2.514 -0.717 -1.125; O 1.429 -0.732 -0.209; H 2.652 -1.728 -1.514; H 2.317 -0.027 -1.947; H 3.415 -0.410 -0.592", "run_times": ["ωB97X-D3(BJ) relaxations of a neutral species, with its vibrations, and its single points in four functionals and with spin–orbit coupling, and its ions at that structure, its Hartree–Fock orbitals and its dipole in small fields, in PySCF (7 atoms): 563 s on 4 vCPUs (AMD EPYC).", "ωB97X-D3(BJ) single points of a neutral and its cation, with the neutral's Hartree–Fock orbitals and G0W0 levels, in PySCF (7 atoms): 29 s on 4 vCPUs (AMD EPYC)."]}